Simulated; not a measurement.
{"formula": "EuGe", "space_group": "Cmcm", "property": "electric field gradients and quadrupole couplings", "method": {"name": "r²SCAN", "program": "dft", "known_error": "In our tests on 74 crystals, none a known magnet or with a U, 83 quadrupole couplings lay typically 10% from the measured ones, but small ones can be far off, and in four salts with nearly degenerate d orbitals Fe's Mössbauer splittings were mostly 1.6 to 3 times too large."}, "notes": ["The gradients are for atoms at rest. Vzz is the tensor's principal value of largest size. A coupling is the size of eQVzz/h, for the isotope's tabulated quadrupole moment Q (Stone, IAEA, INDC(NDS)-0833, 2021).", "Spin–orbit coupling is left out, which can move the gradients at and beside Eu. In our tests it moved some heavy elements' by next to nothing, and Bi's in Bi₂Se₃ by over half.", "We haven't compared a gradient at Eu with measurement, so the known error doesn't cover it.", "The gradients are those of the magnetic state, whose order, uneven filling of the orbitals or slight distortion can give a site a gradient or an asymmetry that the structure's symmetry forbids. Where it makes a site's atoms differ, the largest is given. An NQR line leaves out the hyperfine field of that order, which would split it.", "The remaining notes are on the crystal's structure and ground state.", "r²SCAN puts Eu's filled 4f levels too high, which narrows the gap of a compound of divalent Eu or closes it, and its volume can be 5% too small.", "r²SCAN can choose the wrong magnetic order in a metal."], "caution": "Some of these results are doubtful; see the notes after them.", "structure": {"cell": {"a": 4.619, "b": 11.157, "c": 4.059}, "sites": [["Eu", "4c", 0, 0.1396, 0.25], ["Ge", "4c", 0, 0.4275, 0.25]], "relaxed_in": "r²SCAN", "starting_structure": "a calculated one from the Materials Project"}, "values": {"sites": {"Eu": {"Vzz_1e21_V_per_m2": -3.44, "asymmetry": 0.3, "Vzz_axis": "along c", "isotope": "151Eu", "quadrupole_coupling_size_MHz": 75.0, "highest_NQR_line_MHz": 22.1}, "Ge": {"Vzz_1e21_V_per_m2": -10.9, "asymmetry": 0.62, "isotope": "73Ge", "quadrupole_coupling_size_MHz": 51.8, "highest_NQR_line_MHz": 8.36}}}, "ground_state": {"method": "r²SCAN", "program": "dft", "energy_above_hull_meV_per_atom": 0, "magnetic_order": "ferromagnetic"}, "notes_on_the_results": {"notes": ["At Ge, a coarser mesh of k-points may change the gradient by up to a quarter, or by 0.04 × 10²¹ V/m² where it is small."]}, "run_times": {"this_property": ["r²SCAN single point with electric field gradients, 2 runs (4 atoms, spin-polarised): 59 s (3,960 k-points) and 2.4 min (9,600 k-points) on 16 vCPUs (AMD EPYC)."]}}